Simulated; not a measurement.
{"formula": "PtAu4", "space_group": "Cmmm", "property": "Bader charges", "method": {"name": "r²SCAN, with Bader's analysis of the density", "program": "our DFT code", "known_error": "In our tests on over 100 crystals, our DFT code's and VASP's mean charges of an element differed by 0.01 e in the median, and by about 0.3 e at most, in perchlorates, where our DFT code's match a calculation with all the electrons."}, "notes": ["A Bader charge is not an oxidation state: in a salt it's usually smaller, and in an alloy it also counts how the atoms share the space.", "Our own script averages the atoms' charges, and gives any maximum of the density on a bond between two like atoms of a non-metal or metalloid to those atoms.", "Electrons between the atoms, as in an electride, count as an atom's unless the density has a maximum there.", "The values leave out spin–orbit coupling.", "The remaining notes are on the crystal's structure and ground state.", "Another structure of this formula, one from Alexandria in space group I4/m, lies 43 meV per atom below the crystal."], "values": {"mean_charges_e": {"Pt": -0.08, "Au": 0.02}, "mean_basin_volumes_Å3": {"Pt": 16.9, "Au": 17.7}}, "structure": {"cell": {"a": 4.017, "b": 15.483, "c": 2.819}, "sites": [["Pt", "2a", 0, 0, 0], ["Au", "4i", 0, 0.1895, 0], ["Au", "4j", 0, 0.4051, 0.5]], "relaxed_in": "r²SCAN", "starting_structure": "a calculated one from the Alexandria database"}, "ground_state": {"method": "r²SCAN", "program": "our DFT code", "energy_above_hull_meV_per_atom": 66, "magnetic_order": "none"}, "run_times": {"this_property": ["Our DFT code, r²SCAN single point with Bader charges (5 atoms, 960 k-points): 13 s on 4 vCPUs (AMD EPYC)."]}}